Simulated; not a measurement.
{"title": "HF breaking the Si–O back bond of (*O)₃SiF, with H₂O as the proton's relay, on amorphous SiO₂ with 1.4 free OH per nm², at site 1", "sort": "cleavage of a back bond", "process": "chemical etching, by neutral molecules or atoms in a vacuum, with no ions, light or solvent", "equation": "(*O)₃SiF + HF(g) + H₂O(g) → (*O)₂SiF₂ + *OH + H₂O(g)", "notation": "A star marks an atom that is bound to the rest of the solid, a dot a dangling bond, and (g) one molecule or atom in the gas.", "surface": "amorphous SiO₂ with 1.4 free OH per nm². On the reacting Si atom, F took the place of OH. The values are those of this slab's site 1 alone, and a glass's other sites can differ widely, even with the same formula.", "molecules": ["HF, hydrogen fluoride", "H₂O, water"], "series": [{"series": "A molecule breaks one of a surface atom's bonds (the etchant: HF; the surface: amorphous SiO₂ with 1.4 free OH per nm²; the site: 1; the bond: to *O (a back bond); the atom's end groups: F; the atom's bonds to the solid: 3)", "what_changes": "the proton's relay", "here": "H₂O"}, {"series": "A molecule breaks one of a surface atom's bonds (the etchant: HF; the proton's relay: H₂O; the surface: amorphous SiO₂ with 1.4 free OH per nm²; the site: 1; the bond: to *O (a back bond); the atom's bonds to the solid: 3)", "what_changes": "the atom's end groups", "here": "F"}, {"series": "A molecule breaks one of a surface atom's bonds (the etchant: HF; the proton's relay: H₂O; the atom's end groups: F; the atom's bonds to the solid: 3; the kind of bond: one to the solid)", "what_changes": "the surface and its site, and where an atom has unlike bonds the one that breaks", "here": "amorphous SiO₂ with 1.4 free OH per nm²; site 1; (*O)₃SiF; bond to *O (a back bond)"}, {"series": "A molecule breaks one of a surface atom's bonds (the etchant: HF; the proton's relay: H₂O; the surface: amorphous SiO₂ with 1.4 free OH per nm²; the site: 1; the atom's end groups at first: F; the kind of bond: one to the solid; the earlier steps' gas: HF)", "what_changes": "the number of earlier steps on that atom", "here": "0, (*O)₃SiF, bond to *O (a back bond)"}], "method": {"slab": "The slab was cut from a glass that the learned potential PET-MAD-S 1.6 quenched from the melt, and that r²SCAN+rVV10 relaxed to zero stress. Its lower part is held, and the cut bonds there are capped with H or OH. That potential chose which silanols to condense, and annealed the top, and r²SCAN+rVV10 then chose among several forms. For this record DFT relaxed all but the 34 held atoms of the slab's 94 (Si₂₉H₇O₅₇F), in a periodic cell of 12.05 by 12.04 Å at 91° (1.45 nm²) that is 25 Å high. The cell's sides and the held atoms' places were set beforehand, with our DFT code, another plane-wave PAW code.", "dft": "Plane-wave PAW DFT in VASP 6.6.1, with a cutoff of 500 eV, the Γ point alone, Gaussian smearing of 0.01 eV and a dipole correction. Each gas is one molecule in a box, at the same cutoff. The PAW datasets are VASP's F_GW_new, H_GW, O_GW_new and Si, whose projectors are applied in real space on slabs. Structures were converged on r²SCAN+rVV10's own forces, to 0.03 eV/Å unless a doubt says otherwise, by our optimiser, in which a learned potential only chooses the next point. Each energy is then a single point from a fresh start, with its total moment held at a whole number. Where a closed shell on a slab had orbitals that polarise easily, or a narrow gap, a start with opposed moments was tried too, and a triplet if that won, if the gap was narrow or, in r²SCAN+rVV10, if one atom had filled and empty levels close together. A molecule with a small gap was tried at other total moments. Other methods began from r²SCAN+rVV10's moments, and on a slab kept an open shell's total. The lowest state is given, and that search can miss a lower one. The values in HSE06-D3(BJ), rev-vdW-DF2 and RPBE are such single points on r²SCAN+rVV10's structures, and not those methods' own minima or saddles. RPBE has no dispersion term, so can put a state that dispersion binds, as it does a large adsorbed molecule, far too high. Short launches in RPBE start each run, seed its spins, and print the charges of r²SCAN+rVV10's orbitals, which they then hold still. Their energies and forces, of which VASP can warn, aren't used. HSE06's exact exchange is on VASP's coarser grid (PRECFOCK = Fast), which by an estimate puts about 1% of such cases off by 0.02 to 0.05 eV, or over 10% of a small value.", "search": "Paths were searched with the potential PET-MAD (PET-MAD-S 1.6, learned from r²SCAN without spin), with D3(BJ) added. From 3 choices of reacting atoms it relaxed 179 poses with the bonds half made, tried to climb from 27 of them to saddles, and drove the bonds from 16 other starts, and found 41 paths, repeats included. 7 of the lowest paths were then tried in DFT. The record gives one that runs downhill from the gas if there is one, and otherwise the lowest, preferring those without side reactions. Each saddle has a negative curvature in DFT, and was followed down on both sides. A lower path, or another reaction altogether, may exist. Any barrier between the gas and the path's start wasn't searched for in DFT. Beside those counts, a second search from 40 new starts, with another learned potential, offered DFT two further paths. The path that is given came from it. The lowest product was also sought by a second search, from new starts. Adsorbed forms were then sought again, by 236 relaxations on PET-MAD, this time also keeping those in which a proton passes to a base. DFT relaxed none of the new forms.", "clusters": "A value “on a cluster” is the slab's in HSE06-D3(BJ), plus the named method's less HSE06-D3(BJ)'s on H18F2O9Si5, which is cut from each structure around the reacting atoms, with H on its 15 cut bonds. A gas is its own cluster. Those runs are PySCF's, all-electron and scalar-relativistic (X2C), with density fitting and no counterpoise correction. The functionals are in x2c-TZVPPall with added diffuse functions, and the VV10 and rVV10 terms are evaluated on densities that were converged without them. Whatever the cluster leaves out, such as most of a molecule's binding by dispersion, stays the hybrid's. As a test of the cut, the change from r²SCAN+rVV10 to HSE06-D3(BJ) in the barrier differs by 0.03 eV between cluster and slab, or 7% of that value. In six steps of deposition, ωB97M-V's values on a cluster lay a mean 0.07 eV (6%) from its values on the whole slab in our DFT code, mostly binding more, and 0.19 eV (25%) for one adsorption.", "zero_point_terms": "They are harmonic, from the vibrations of 11 atoms at and around the reacting bonds, with all the others held. DFT's are from central differences of 0.03 Å, which soften the turning of an X–H, so that a free H₂'s or HF's reads up to about 200i cm⁻¹. "}, "known_errors": ["Where 17 saddles from the same search were set against experiments, mostly for small molecules on silicon and metals, r²SCAN+rVV10's energy from the gas was off by 0.38 eV on average (70% of their mean size), and too low in 16. Against seven measured activation energies of eliminations from silanes, halodisilanes and germanes in the gas, r²SCAN+rVV10 with zero-point terms was off by 0.18 eV on average (8%), and missed our mark on the changes between like reactions (0.28 eV off, or about 100% of their mean size). On those molecules ωB97M-V (7%) and CCSD(T) (5%) met our marks. The highest step of one atom's removal didn't predict the measured activation energies of eight whole etches of Si and SiO₂, and missed our mark. Three of those, all by halogens or their atoms, had a stage for which no path to a stable product was found, and the other five were off by 0.8 eV on average (about 80%). These checks, and any counts of repeated searches, are from calculations in our DFT code, another code. The quickest 26 of 28 steps that were searched afresh in both codes had the same sort of outcome, though in one a search found only a part of the path. Their r²SCAN+rVV10 barriers and other energies differed by a mean 0.018 eV (under 2%), and by at most 0.05 eV but for two reaction energies (0.13 and 0.28 eV), whose searches probably found different products. The other 2 weren't compared.", "In a random 44 steps with a whole barrier, a harder search from another seed moved that by a mean 0.04 eV (3%), and lowered no highest saddle by over 0.05 eV, but in two it found only a barrier 0.3 or 0.5 eV (5 or 48%) higher. Of eight with a partial or stray path, it lowered one by 1.05 eV (75% of those barriers' mean). Of 11 with no barrier, it gave a saddle in one. ", "Energies are electronic ones, extrapolated to no smearing, with no zero-point, thermal or entropy terms and no spin–orbit coupling. They hold for this slab and coverage, and the slab's size wasn't varied for this case.", "A lower adsorbed form may still lie nearby. "], "doubts": ["This is one patch of 1.5 nm² of one glass, whose sites differ from each other and from other patches'. It has strained small rings, and hollows about 5 Å deep. Its two silanols are a vicinal pair, with no hydrogen bond. One top Si is strongly flattened, and may be unusually reactive.", "Some of these results are doubtful; see the notes after them."], "reacting_bonds": {"mechanism_searched": "The reacting Si atom gains F, and the O atom from which it parts gains H. The proton goes by way of H₂O, which takes it and gives up one of its own.", "site_and_mechanism": "by a relay", "bonds_to_form": ["Si79–F95", "O97–H96", "O80–H98"], "bonds_to_break": ["F95–H96", "O97–H98", "Si79–O80"]}, "outcome": "One saddle was found on the path. The step's largest rise is from the path's end to the products apart.", "values": [{"quantity": "barrier", "definition": "The energy of the saddle less that of the adsorbed complex. The path itself starts 0.28 eV above the latter, and no barrier between those two was calculated.", "eV": {"r²SCAN+rVV10": 0.38, "HSE06-D3(BJ)": 0.48, "rev-vdW-DF2": 0.39, "RPBE": 0.57, "ωB97M-V on a cluster": 0.44}, "agreement": "The slab's 3 methods with dispersion span 0.10 eV, or 26% of r²SCAN+rVV10's value.", "zero_point_term_to_add_eV": {"r²SCAN+rVV10": -0.03}}, {"quantity": "saddle's energy from the gas", "definition": "The energy of the saddle less that of the reactants apart. It's negative where the saddle lies below the gas's level.", "eV": {"r²SCAN+rVV10": -0.83, "HSE06-D3(BJ)": -0.56, "rev-vdW-DF2": -0.67, "RPBE": 0.4, "ωB97M-V on a cluster": -0.57}, "agreement": "The slab's 3 methods with dispersion agree on the sign, and span 0.27 eV, or 33% of r²SCAN+rVV10's value. RPBE, without dispersion, has the opposite sign to r²SCAN+rVV10.", "zero_point_term_to_add_eV": {"r²SCAN+rVV10": 0.17}}, {"quantity": "reverse barrier", "definition": "The energy of the saddle less that of the path's end.", "eV": {"r²SCAN+rVV10": 1.67, "HSE06-D3(BJ)": 1.8, "rev-vdW-DF2": 1.45, "RPBE": 1.76, "ωB97M-V on a cluster": 1.79}, "agreement": "The slab's 3 methods with dispersion span 0.35 eV, or 21% of r²SCAN+rVV10's value.", "zero_point_term_to_add_eV": {"r²SCAN+rVV10": -0.05}}, {"quantity": "largest rise", "definition": "Each method's own largest rise from one state to a later one, between the reactants and the products, among the states that it calculated. In r²SCAN+rVV10 it's from the path's end to the products apart.", "eV": {"r²SCAN+rVV10": 0.54, "HSE06-D3(BJ)": 0.48, "rev-vdW-DF2": 0.49, "RPBE": 0.57, "ωB97M-V on a cluster": 0.47}, "agreement": "The slab's 3 methods with dispersion span 0.06 eV, or 11% of r²SCAN+rVV10's value.", "zero_point_term_to_add_eV": {"r²SCAN+rVV10": -0.1}}, {"quantity": "adsorption energy", "definition": "The energy of the adsorbed complex less that of the reactants apart. It's negative where the gas binds, before it reacts. Only places near the reacting sites were searched.", "eV": {"r²SCAN+rVV10": -1.21, "HSE06-D3(BJ)": -1.04, "rev-vdW-DF2": -1.06, "RPBE": -0.17, "ωB97M-V on a cluster": -1.01}, "agreement": "The slab's 3 methods with dispersion agree on the sign, and span 0.17 eV, or 14% of r²SCAN+rVV10's value. RPBE, without dispersion, has the same sign as r²SCAN+rVV10.", "zero_point_term_to_add_eV": {"r²SCAN+rVV10": 0.2}}, {"quantity": "reaction energy", "definition": "The energy of the products apart less that of the reactants apart. It's negative where the step releases energy. The surface after was relaxed from this path's end, and may not be in its lowest form.", "eV": {"r²SCAN+rVV10": -1.96, "HSE06-D3(BJ)": -1.88, "rev-vdW-DF2": -1.63, "RPBE": -1.22, "ωB97M-V on a cluster": -1.89}, "agreement": "The slab's 3 methods with dispersion agree on the sign, and span 0.33 eV, or 17% of r²SCAN+rVV10's value. RPBE, without dispersion, has the same sign as r²SCAN+rVV10.", "zero_point_term_to_add_eV": {"r²SCAN+rVV10": 0.12}}, {"quantity": "reaction energy to the lowest product found", "definition": "The same equation's energy, to the lowest product of a separate search over sites and conformers, which a learned potential proposed and DFT relaxed. No path to that product was calculated. This case's series take this value. Its route or site: by a relay. In it Si79 is bonded to F94, O70, F95 and O68; O80 is bonded to H98 and Si75; F95 is bonded to Si79; H98 is bonded to O80.", "eV": {"r²SCAN+rVV10": -2.01, "HSE06-D3(BJ)": -1.93, "rev-vdW-DF2": -1.69, "RPBE": -1.38}, "agreement": "The slab's 3 methods with dispersion agree on the sign, and span 0.32 eV, or 16% of r²SCAN+rVV10's value. RPBE, without dispersion, has the same sign as r²SCAN+rVV10."}, {"quantity": "reaction energy before anything leaves", "definition": "The energy of the path's end less that of the reactants apart.", "eV": {"r²SCAN+rVV10": -2.5, "HSE06-D3(BJ)": -2.36, "rev-vdW-DF2": -2.12, "RPBE": -1.36, "ωB97M-V on a cluster": -2.36}, "agreement": "The slab's 3 methods with dispersion agree on the sign, and span 0.38 eV, or 15% of r²SCAN+rVV10's value. RPBE, without dispersion, has the same sign as r²SCAN+rVV10.", "zero_point_term_to_add_eV": {"r²SCAN+rVV10": 0.21}}, {"quantity": "desorption energy of what leaves", "definition": "The energy of the products apart less that of the path's end. It includes the surface's relaxation afterwards, and no barrier to it was searched for.", "eV": {"r²SCAN+rVV10": 0.54, "HSE06-D3(BJ)": 0.48, "rev-vdW-DF2": 0.49, "RPBE": 0.14, "ωB97M-V on a cluster": 0.47}, "agreement": "The slab's 3 methods with dispersion agree on the sign, and span 0.06 eV, or 11% of r²SCAN+rVV10's value. RPBE, without dispersion, has the same sign as r²SCAN+rVV10.", "zero_point_term_to_add_eV": {"r²SCAN+rVV10": -0.1}}], "rate_constants": {"about": "log₁₀ of rates in s⁻¹ over one saddle at one site, by harmonic transition-state theory. Each takes its method's energies, and r²SCAN+rVV10's quantum vibrations of the atoms that the zero-point terms cover, with those under 50 cm⁻¹ raised to that. The spread is that of the methods with dispersion. It isn't the whole error, since tunnelling, other paths, anharmonic motion and the other atoms' entropy are left out. None is given where a barrier is too low for the theory, or from a molecule that the method binds by under 3kT. They haven't been checked against measurements, and aren't rates of growth or etching.", "tables": [{"of": "From the adsorbed complex over the saddle. The molecule can desorb instead, so this doesn't rank gases by how readily they react. Another stretch of the step rises by more than this barrier, so the whole step can be slower.", "rates": [{"celsius": 25, "log10_per_second": {"r²SCAN+rVV10": 6.2, "HSE06-D3(BJ)": 4.6, "rev-vdW-DF2": 6.0, "RPBE": null, "ωB97M-V on a cluster": 5.2}, "spread_in_decades": 1.6}, {"celsius": 250, "log10_per_second": {"r²SCAN+rVV10": 8.7, "HSE06-D3(BJ)": 7.7, "rev-vdW-DF2": 8.6, "RPBE": null, "ωB97M-V on a cluster": 8.1}, "spread_in_decades": 1.0}, {"celsius": 600, "log10_per_second": {"r²SCAN+rVV10": 10.0, "HSE06-D3(BJ)": 9.4, "rev-vdW-DF2": 9.9, "RPBE": null, "ωB97M-V on a cluster": 9.6}, "spread_in_decades": 0.6}]}, {"of": "Backwards from the path's end over the saddle. The molecule can desorb instead, so this doesn't rank gases by how readily they react.", "rates": [{"celsius": 25, "log10_per_second": {"r²SCAN+rVV10": -15.6, "HSE06-D3(BJ)": -17.8, "rev-vdW-DF2": -11.8, "RPBE": null, "ωB97M-V on a cluster": -17.5}, "spread_in_decades": 6.0}, {"celsius": 250, "log10_per_second": {"r²SCAN+rVV10": -3.9, "HSE06-D3(BJ)": -5.2, "rev-vdW-DF2": -1.8, "RPBE": null, "ωB97M-V on a cluster": -5.0}, "spread_in_decades": 3.4}, {"celsius": 600, "log10_per_second": {"r²SCAN+rVV10": 2.2, "HSE06-D3(BJ)": 1.5, "rev-vdW-DF2": 3.5, "RPBE": null, "ωB97M-V on a cluster": 1.6}, "spread_in_decades": 2.0}]}]}, "states": {"about": "All of these are r²SCAN+rVV10's, unless a key names another method. An atom's number is its place in the cell, and a bonded neighbour is any atom within about 1.3 times the sum of the covalent radii, which at a saddle can be a mere contact. Energies count from the surface before the step, with any arriving gas far away. An imaginary wavenumber is from DFT's curvature along a direction that the optimiser's model gave, so its size is roughly a lower limit. Stiff vibrations are the harmonic ones above 1300 cm⁻¹, of the atoms around the reacting bonds alone. A slab's gap and edges are those of the whole thin slab at its k-points, surface states and underside included, so they aren't the material's own. Where a molecule has no bound empty level, its LUMO is a state of its box. The dipole is the whole cell's, and is positive where its positive end is on top. Bader's charges are from VASP's smooth valence density, in basins that critic2 found, and in tests lay up to 0.23 e from those of our DFT code (about 6% of Si's, and 10% of H's). ", "in_order": [{"state": "the surface before the step", "is": "a minimum", "lengths_Å": {"Si79–O80": 1.66}, "bonded_neighbours_Å": {"Si79": "F94 1.58, O70 1.62, O68 1.64, O80 1.66", "O80": "Si79 1.66, Si75 1.67"}, "bader_charges_e": {"Si79": 3.25, "O80": -1.61}, "gap_eV": {"r²SCAN+rVV10": 5.76, "HSE06-D3(BJ)": 6.88}, "band_edges_from_the_vacuum_eV": {"r²SCAN+rVV10": {"highest_filled": -8.06, "lowest_empty": -2.29}, "HSE06-D3(BJ)": {"highest_filled": -8.99, "lowest_empty": -2.11}}, "dipole_e_Å": -0.5, "angles_deg": {"Si79–O80–Si75": 124}}, {"state": "the first arriving gas", "is": "a molecule of HF", "lengths_Å": {"F95–H96": 0.92}, "stiff_vibrations_per_cm": [4055], "bonded_neighbours_Å": {"F95": "H96 0.92", "H96": "F95 0.92"}, "bader_charges_e": {"F95": -0.77, "H96": 0.77}, "homo_lumo_gap_eV": {"r²SCAN+rVV10": 9.72, "HSE06-D3(BJ)": 10.73}}, {"state": "the second arriving gas", "is": "a molecule of H₂O", "lengths_Å": {"O97–H98": 0.96}, "stiff_vibrations_per_cm": [1629, 3778, 3882], "bonded_neighbours_Å": {"O97": "H98 0.96, H99 0.96", "H98": "O97 0.96"}, "bader_charges_e": {"O97": -1.25, "H98": 0.62}, "homo_lumo_gap_eV": {"r²SCAN+rVV10": 7.19, "HSE06-D3(BJ)": 7.95}}, {"state": "the adsorbed complex", "is": "a minimum off the path, the lowest that was found with the gas whole, which may lie at another site", "energy_eV": -1.21, "lengths_Å": {"O97–H96": 1.52, "F95–H96": 0.98, "O97–H98": 0.98, "F95–H92": 1.75, "H98–O66": 1.82}, "stiff_vibrations_per_cm": [1605, 2974, 3550, 3761], "bonded_neighbours_Å": {"O66": "Si57 1.67, Si71 1.70", "H92": "O91 0.98", "F95": "H96 0.98", "H96": "F95 0.98", "O97": "H99 0.97, H98 0.98", "H98": "O97 0.98"}, "bader_charges_e": {"O66": -1.6, "H92": 0.69, "F95": -0.81, "H96": 0.76, "O97": -1.32, "H98": 0.69, "sum over the atoms from the gas": -0.02}, "gap_eV": {"r²SCAN+rVV10": 5.59, "HSE06-D3(BJ)": 6.73}, "dipole_e_Å": -0.95, "other_bonds_since_the_reactants": "O50–Si71 formed"}, {"state": "the path's start", "is": "a minimum", "energy_eV": -0.93, "lengths_Å": {"Si79–F95": 3.11, "O97–H96": 1.53, "O80–H98": 2.15, "F95–H96": 0.98, "O97–H98": 0.97, "Si79–O80": 1.68}, "other_bonds_since_the_reactants": "O50–Si71 formed"}, {"state": "the saddle", "is": "a saddle", "energy_eV": -0.83, "lengths_Å": {"Si79–F95": 2.16, "O97–H96": 1.32, "O80–H98": 2.56, "F95–H96": 1.05, "O97–H98": 0.97, "Si79–O80": 1.71}, "angles_deg": {"H96–F95–Si79": 109, "O80–Si79–F95": 80, "F95–H96–O97": 172, "H98–O97–H96": 104, "O97–H98–O80": 113, "Si79–O80–H98": 111}, "stiff_vibrations_per_cm": [1467, 1623, 1921, 3427, 3766], "bonded_neighbours_Å": {"Si79": "F94 1.60, F95 2.16, O70 1.65, O68 1.65, O80 1.71", "O80": "Si75 1.66, Si79 1.71", "F95": "H96 1.05, Si79 2.16", "H96": "F95 1.05", "O97": "H98 0.97, H99 0.98", "H98": "O97 0.97"}, "bader_charges_e": {"Si79": 3.25, "O80": -1.61, "F95": -0.81, "H96": 0.72, "O97": -1.27, "H98": 0.67}, "gap_eV": {"r²SCAN+rVV10": 5.6, "HSE06-D3(BJ)": 6.72}, "dipole_e_Å": -0.42, "other_bonds_since_the_reactants": "O50–Si71 formed"}, {"state": "the path's end", "is": "a minimum", "energy_eV": -2.5, "lengths_Å": {"Si79–F95": 1.58, "O97–H96": 0.96, "O80–H98": 0.99, "F95–H96": 2.38, "O97–H98": 1.76, "Si79–O80": 3.44}, "stiff_vibrations_per_cm": [1655, 3329, 3658, 3802], "bonded_neighbours_Å": {"Si79": "F94 1.57, F95 1.58, O70 1.60, O68 1.62", "O80": "H98 0.99, Si75 1.60", "F95": "Si79 1.58", "H96": "O97 0.96", "O97": "H96 0.96, H99 0.97", "H98": "O80 0.99"}, "bader_charges_e": {"Si79": 3.27, "O80": -1.5, "F95": -0.85, "H96": 0.63, "O97": -1.26, "H98": 0.69}, "gap_eV": {"r²SCAN+rVV10": 5.78, "HSE06-D3(BJ)": 6.91}, "dipole_e_Å": -0.68, "other_bonds_since_the_reactants": "O50–Si71 formed"}, {"state": "the surface after the step", "is": "a minimum", "lengths_Å": {"Si79–F95": 1.59, "O80–H98": 0.96, "Si79–O80": 3.64}, "stiff_vibrations_per_cm": [3855], "bonded_neighbours_Å": {"Si79": "F94 1.57, F95 1.59, O70 1.59, O68 1.61", "O80": "H98 0.96, Si75 1.61", "F95": "Si79 1.59", "H98": "O80 0.96"}, "bader_charges_e": {"Si79": 3.27, "O80": -1.46, "F95": -0.85, "H98": 0.67}, "gap_eV": {"r²SCAN+rVV10": 5.73, "HSE06-D3(BJ)": 6.85}, "band_edges_from_the_vacuum_eV": {"r²SCAN+rVV10": {"highest_filled": -7.67, "lowest_empty": -1.94}, "HSE06-D3(BJ)": {"highest_filled": -8.62, "lowest_empty": -1.77}}, "dipole_e_Å": -0.49, "other_bonds_since_the_reactants": "O50–Si71 formed"}, {"state": "the leaving gas", "is": "a molecule of H₂O", "lengths_Å": {"O97–H96": 0.96}, "stiff_vibrations_per_cm": [1636, 3779, 3882], "bonded_neighbours_Å": {"H96": "O97 0.96", "O97": "H99 0.96, H96 0.96"}, "bader_charges_e": {"H96": 0.61, "O97": -1.23}, "homo_lumo_gap_eV": {"r²SCAN+rVV10": 7.2, "HSE06-D3(BJ)": 7.95}}]}, "structures": {"about": "Positions in Å of the reacting groups and the atoms that hold them, with the vacuum along +z. The minima and saddles are r²SCAN+rVV10's. The slab is periodic in its plane, so two bonded atoms may be printed a cell apart.", "the path's start": "O68 11.67 6.10 13.26; O70 9.78 5.92 15.13; Si75 13.16 8.56 14.40; Si79 11.33 6.29 14.85; O80 12.03 7.74 15.34; F94 12.15 5.21 15.66; F95 9.20 8.46 14.18; H96 9.30 8.87 15.06; O97 9.88 9.59 16.28; H98 10.71 9.11 16.35; H99 10.09 10.40 15.78", "the saddle": "O68 11.62 6.20 13.19; O70 9.78 5.73 15.14; Si75 13.16 8.57 14.41; Si79 11.24 6.40 14.79; O80 12.08 7.77 15.37; F94 12.15 5.30 15.52; F95 9.89 7.97 14.18; H96 9.72 8.61 15.00; O97 9.63 9.52 15.95; H98 10.46 9.44 16.44; H99 9.71 10.32 15.38", "the path's end": "O68 11.53 5.93 13.10; O70 9.53 4.99 14.72; Si75 13.20 8.72 14.65; Si79 10.81 5.94 14.55; O80 12.60 8.44 16.10; F94 11.86 5.52 15.64; F95 10.30 7.42 14.81; H96 9.56 9.02 16.39; O97 10.20 9.74 16.46; H98 11.75 8.90 16.32; H99 10.06 10.24 15.64"}, "notes_on_the_results": {"doubts": ["By the surface after the step, O50–Si71 formed too. The equation doesn't show that, and the energies include it."]}, "run_times": ["search for the lowest product with the learned potential PET-MAD and D3(BJ), 2 runs (96 to 99 atoms): 428 to 521 s each on 16 vCPUs (AMD EPYC).", "search for the step's paths with the learned potential PET-MAD and D3(BJ) (99 atoms): 2,760 s on 16 vCPUs (AMD EPYC).", "starts for a second search with the learned potential PET-MAD and D3(BJ) (99 atoms): 391 s on 8 vCPUs (AMD EPYC).", "searches for saddles and their ends with a learned potential, and not DFT (99 atoms): 198 s on one shared H100.", "single points on a second search's paths with the learned potential PET-MAD and D3(BJ) (99 atoms): 247 s on 4 vCPUs (AMD EPYC).", "first guesses at the step's saddles with the learned potential PET-MAD and D3(BJ) (96 atoms): 311 s on 16 vCPUs (AMD EPYC).", "relaxations with a learned potential, and not DFT (96 atoms): 33 s on one shared H100.", "checks of the proposed structures with the learned potential PET-MAD and D3(BJ) (96 atoms): 41 s on 8 vCPUs (AMD EPYC).", "search for adsorbed complexes with the learned potential PET-MAD and D3(BJ), 2 runs (99 atoms): 579 to 926 s each on 16 vCPUs (Intel Xeon).", "single points of a molecule or a capped cluster in HSE06-D3(BJ), ωB97M-V, r²SCAN+rVV10, in a triple-zeta basis, in PySCF, 5 runs (29 to 34 atoms): 349 to 636 s each on 16 vCPUs (AMD EPYC).", "single points of a molecule or a capped cluster in HSE06-D3(BJ), ωB97M-V, r²SCAN+rVV10, in a triple-zeta basis, in PySCF, 3 runs (2 to 3 atoms): 9 to 12 s each on 8 vCPUs (AMD EPYC)."]}